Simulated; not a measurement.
{"formula": "Zr2Fe", "space_group": "C2/m", "property": "plasma frequency and Fermi velocity", "method": {"name": "r²SCAN", "program": "The DFT code and BoltzTraP2 26.3.1", "known_error": "In our tests on 28 metals, its plasma frequencies missed the measured ones by 13% in the median and were mostly too high, most of all in the magnets Fe and FeSn, at 1.7 and 2.6 times the measured."}, "notes": ["BoltzTraP2 interpolated the bands from 1786 irreducible k-points. The sums over the Fermi surface are at 300 K, without spin–orbit coupling. The plasma frequency is Drude's, unscreened. All electrons are taken to have one mean free path λ, which isn't calculated. Correlations that make electrons heavier are left out.", "These are the figures of the magnetic order that is given, and can change much with that order.", "The remaining notes are on the crystal's structure and ground state.", "r²SCAN puts the magnetic metals Cr, Fe and Co too low in energy beside many of their compounds, so one that has been made can seem unstable, most of all where that element is among its competing phases.", "r²SCAN can give a metal moments that are too large, or that the real one lacks, and can choose the wrong order."], "caution": "The crystal's structure or ground state is in some doubt; see the notes after the results.", "values": {"plasma_frequency_eV": 2.24, "rms_fermi_velocity_1e5_m_per_s": 2.28, "resistivity_times_mean_free_path_1e-16_ohm_m2": 24.2, "lowest_plasma_frequency_eV": 1.65, "highest_plasma_frequency_eV": 2.86, "resistivity_times_mean_free_path_along_best_axis_1e-16_ohm_m2": 15.1, "resistivity_times_mean_free_path_along_worst_axis_1e-16_ohm_m2": 38.1}, "structure": {"cell": {"a": 11.099, "b": 3.349, "c": 7.511, "beta": 124.33}, "sites": [["Zr", "4i", 0.0867, 0, 0.3737], ["Zr", "4i", 0.3384, 0, 0.929], ["Fe", "4i", 0.3646, 0, 0.3234]], "relaxed_in": "r²SCAN", "starting_structure": "a calculated one from the Alexandria database"}, "ground_state": {"method": "r²SCAN", "program": "dft", "energy_above_hull_meV_per_atom": 119, "magnetic_order": "antiferromagnetic"}, "notes_on_the_results": {"notes": ["The plasma frequency is 2.86 eV along b, 2.05 at 16° from [101] and 1.65 at 10° from [10−1], with a root mean square of 2.24. On their own k-mesh, these sums have 0.71 states per eV and atom at the Fermi level.", "The resistivity times λ is 15.1 × 10⁻¹⁶ Ω m² along b, 31.6 at 7° from the normal to the bc plane and 38.1 at 7° from c, with a harmonic mean of 24.2.", "The remaining notes are on the crystal's structure and ground state.", "Another structure of this formula, a measured one (COD 1523794) in space group I4/mcm, lies 7 meV per atom below the crystal."]}, "run_times": {"this_property": ["r²SCAN single point with band energies, 11 runs (12 atoms, 378 k-points, spin-polarised): from 33 s (bands at 447 k-points) to 93 s (bands at 320 k-points) on 16 vCPUs, summing to 11 min.", "BoltzTraP2, band interpolation and Boltzmann transport, 4 runs (12 atoms, 22 bands): from 3 s (95 irreducible k-points) to 26 s (1,786 irreducible k-points) on 4 vCPUs (Intel Xeon), summing to 38 s.", "Together these used 3.0 vCPU-hours."]}}